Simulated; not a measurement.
{"formula": "La2In3Sn3", "space_group": "Pmmm", "property": "relaxed structure and formation energy", "method": {"name": "r²SCAN", "program": "dft", "known_error": "On alloys and other crystals with few anions or none in our tests, it missed measured formation enthalpies by 0.05 eV per atom and volumes by 1.5% on average. Its competing phases and elements may have used one too. Put on one zero, their energies agreed within 0.13 meV per atom in nine of ten, but about one magnetic run in fifty ended in another state."}, "notes": ["A learned potential took the relaxation's first steps, and DFT finished it. No distortion of lower symmetry was looked for, except any that an order of spins or orbitals brings, so the crystal may be unstable against one.", "The values with spin–orbit coupling rest on a further run, with no atom moved. All the others leave it out.", "The hull is built from a list of measured and predicted phases of these elements, in the same method. Most of those were relaxed by a learned potential and then loosely by DFT, which in a few left the potential's cell as it was.", "The states at the Fermi level are averaged over about 0.1 eV.", "A label such as In1 counts that element's sites, in the structure's order.", "The formation energy is relative to double hcp La, tetragonal In and grey Sn.", "Our list of phases has no other structure of this formula, so none was compared.", "The relaxed crystal is itself among the listed phases, one from the Materials Project.", "r²SCAN puts grey tin, the reference for Sn, about 0.1 eV per atom too far below white tin, the metal (against the real difference in Mehl et al., arXiv:2010.07168). So a metal's formation energy can be about 0.1 eV too high for each Sn atom, as our fit to measured intermetallics also finds, with a wide scatter. That changes its energy above the hull only where elemental Sn is a competing phase."], "values": {"formation_energy_eV_per_atom": -0.598, "energy_above_hull_meV_per_atom": 0, "cohesive_energy_eV_per_atom": 3.7, "band_gap_eV": 0.0, "states_at_fermi_level_per_eV_per_atom": 0.49, "unenhanced_sommerfeld_coefficient_mJ_per_K2_per_mol_of_atoms": 1.17, "density_g_per_cm3": 7.42, "volume_Å3_per_atom": 27.38, "magnetic_order": "none", "formation_energy_with_spin_orbit_eV_per_atom": -0.601, "band_gap_with_spin_orbit_eV": 0.0, "states_at_fermi_level_with_spin_orbit_per_eV_per_atom": 0.49, "dimensions_of_bonding": 3, "is_polar": false, "nearest_neighbours_Å": {"In–In": 3.33, "La–Sn": 3.34, "In–Sn": 3.36}, "neighbours": {"La": "6 Sn (2 at 3.34 and 4 at 3.37 Å) and 6 In (2 at 3.40 and 4 at 3.41 Å) [cuboctahedron]", "In1": "4 In at 3.33 Å, 4 La at 3.40 Å and 4 Sn at 3.41 Å [cuboctahedron]", "In2": "2 In at 3.33 Å, 6 Sn (2 at 3.36, 2 at 3.39 and 2 at 3.41 Å) and 4 La at 3.41 Å [cuboctahedron]", "Sn1": "8 In (4 at 3.36 and 4 at 3.41 Å) and 4 La at 3.37 Å [cuboctahedron]", "Sn2": "4 La at 3.34 Å, 4 Sn at 3.41 Å and 4 In at 3.41 Å [cuboctahedron]", "Sn3": "4 La at 3.37 Å, 4 In at 3.39 Å and 4 Sn at 3.41 Å [cuboctahedron]"}, "lowest_mixture_of_other_formulas": [{"formula": "LaIn2Sn", "space_group": "P4/mmm", "share_of_atoms": 0.5, "formation_energy_eV_per_atom": -0.601, "structure_is_from": "Alexandria"}, {"formula": "LaInSn2", "space_group": "P4/mmm", "share_of_atoms": 0.5, "formation_energy_eV_per_atom": -0.595, "structure_is_from": "OQMD"}], "energy_above_that_mixture_meV_per_atom": 0}, "structure": {"cell": {"a": 4.78, "b": 4.86, "c": 9.428}, "sites": [["La", "2q", 0, 0, 0.2527], ["In", "1e", 0, 0.5, 0], ["In", "2t", 0.5, 0.5, 0.2455], ["Sn", "1b", 0.5, 0, 0], ["Sn", "1d", 0.5, 0, 0.5], ["Sn", "1g", 0, 0.5, 0.5]], "relaxed_in": "r²SCAN", "before_relaxation": {"source": "a calculated one from the Materials Project", "space_group": "Pmmm", "cell": {"a": 4.819, "b": 4.829, "c": 9.423}, "sites": [["La", "2q", 0, 0, 0.2527], ["In", "1e", 0, 0.5, 0], ["In", "2t", 0.5, 0.5, 0.2468], ["Sn", "1b", 0.5, 0, 0], ["Sn", "1d", 0.5, 0, 0.5], ["Sn", "1g", 0, 0.5, 0.5]]}}, "notes_on_the_results": {"notes": ["No lower state came from starting with parallel or opposed spins."]}, "run_times": {"relaxation_and_ground_state": ["The learned potential PET-MAD, first guess at the structure, which DFT may not use (8 atoms): 14 s on 4 vCPUs (AMD EPYC).", "r²SCAN single point, 7 runs (8 atoms): from 10 s (144 k-points, light settings) to 30 s (144 k-points, spin-polarised, light settings) on 4 vCPUs (AMD EPYC), summing to 2.0 min.", "r²SCAN single point, 4 runs (16 atoms, 72 k-points, spin-polarised, light settings): 8 to 12 s each on 16 vCPUs (AMD EPYC), summing to 41 s.", "r²SCAN relaxation, 2 runs (8 atoms, 4 steps): 8 s (180 k-points) and 21 s (432 k-points) on 16 vCPUs (AMD EPYC).", "r²SCAN single point with band energies (8 atoms, 192 k-points, bands at 195 k-points): 10 s on 16 vCPUs (AMD EPYC).", "r²SCAN single point with density of states (8 atoms, 108 k-points, 864-point k-mesh for the density of states): 13 s on 16 vCPUs (AMD EPYC).", "r²SCAN+SOC single point with density of states (8 atoms, 108 k-points, 864-point k-mesh for the density of states): 38 s on 16 vCPUs (AMD EPYC).", "Together these used 44 vCPU-minutes."]}}